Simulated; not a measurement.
{"material": "Ta(110) on Li-ended LiAlO₂(101) (γ-LiAlO₂ structure)", "family": "metal films on oxides and halides", "design": {"metal": "Ta(110)", "substrate": "LiAlO2(101):Li"}, "interface": "Ta(110) on Li-ended LiAlO₂(101) (γ-LiAlO₂ structure)", "metal_structure": "bcc", "model": "A clean film on a clean face, at 0 K. It is strained to a common cell with at least six of its atoms to a layer, and never to a smaller one or a multiple of that, even where the two lattices match, so it usually meets the face at many different sites. The work of adhesion is the work to part them, or twice the metal's surface energy if that is less. The contact angle follows from it by the Young–Dupré equation.", "method": "r²SCAN+rVV10 with PAW at 450 eV, in the DFT code. The learned potential PET-MAD searched for the face's reconstruction and the film's placing, and DFT relaxed the lowest that it found, with the ceramic's lower half held and the film's outer layers rigid. There is no dipole correction. Each material's crystal and surface energy, and an insulator's band edges, were calculated once beforehand, and aren't among this design's timed runs.", "check_against_measurements": {"summary": "The work of adhesion was compared with published wetting, mostly read at second hand (Harding 1970, Ogino 1973, Li 1992, Gladkikh 2015, and others). Nearly all is of liquid drops, whose works were divided by 0.78, the median ratio of the liquids' measured tensions to the calculated surface energies. On 46 pairs, changes were 0.73 J/m² off, against 0.84 for predicting none, but changes of substrate alone were no better than predicting none, and Fe, Co and Ni on silica came out about 1 J/m² too low. So the least change is supported only for a change of metal. A single contact angle, fitted to all pairs, does better, at 0.60. Pairs that reacted in the laboratory were left out, though some are allowed here, such as Ti on MgO. The angle was not scored, and the height and the barrier are unchecked. Three pairs that were found later, on Y₂O₃ and BaTiO₃, were missed by 0.4 to 0.6 J/m², and leave those figures nearly as they are. Only 16 of the listed crystals were compared, so the rest are unchecked, as are films of Sb, Bi and compounds.", "properties": {"work of adhesion": {"bar": "missed, with an error in a change of 0.73 J/m² where at most 0.45 was allowed, and 73% of signs right where 80% were needed", "least_change_taken_as_resolved": "0.8 J/m²"}}, "failed": {"a work of adhesion's change between two substrates": "an error in a change of 0.68 J/m², against a bar of 0.45 and 0.60 for predicting no change"}}, "warnings": ["This face's ending names its highest atoms, or an ionic crystal's highest cation, which needn't make up its whole outer plane."], "work_of_adhesion_J_per_m2": 1.41, "work_to_part_J_per_m2": 1.41, "work_to_part_before_sides_relax_J_per_m2": 2.83, "work_to_part_by_PET_MAD_J_per_m2": 1.1, "given_back_as_sides_relax_J_per_m2": {"film": 0.5, "ceramic": 0.92}, "contact_angle_degrees": 120, "metal_surface_energy_J_per_m2": 2.86, "ceramic_surface_energy_mean_of_both_faces_J_per_m2": 1.73, "first_layer_above_highest_ceramic_atom_angstrom": 1.95, "first_layer_to_nearest_ceramic_atom": {"Ta–O": {"least_angstrom": 2.01, "mean_angstrom": 3.02, "film_atoms": 11, "film_atoms_near_the_least": 4, "near_means_within_angstrom": 0.35}, "Ta–Al": {"least_angstrom": 3.5, "mean_angstrom": 4.07, "film_atoms": 11, "film_atoms_near_the_least": 4, "near_means_within_angstrom": 0.35}, "Ta–Li": {"least_angstrom": 2.74, "mean_angstrom": 2.86, "film_atoms": 11, "film_atoms_near_the_least": 10, "near_means_within_angstrom": 0.35}}, "in_the_top_angstrom_of_a_cell_of_the_bare_face": "2 Li and 2 O", "area_angstrom2": 83.1, "film_principal_strains": [0.0456, -0.0589], "angle_as_laid_between_film_shortest_in_plane_bond_and_face_shortest_repeat_degrees": 32.2, "k_mesh": [5, 2, 1], "electron_barrier_with_HSE06_edges_eV": 1.59, "ceramic_HSE06_gap_on_its_mesh_eV": 6.59, "barrier_range_over_the_middle_atoms_eV": 0.51, "barrier_definition": "The bulk's HSE06 conduction edge, lined up on the electrostatic potential at the slab's middle atoms, less the slab's r²SCAN+rVV10 Fermi level. The range is the span of those atoms' line-ups. That span is between single sites of a thin, relaxed slab, and isn't the mean's error. In 173 test designs the innermost atoms alone moved the mean by at most about 0.25 eV.", "bulk_HSE06_and_r2SCAN_edges_seconds_on_16_CPUs": 29, "crystals": ["LiAlO₂ is indexed in P41212, with a = 5.143 Å, c = 6.233 Å, as DFT relaxed it. It started from the Crystallography Open Database's entry 4002659, which PET-MAD relaxed first."], "structure_relaxed_by_PET_MAD": {"cell_angstrom": [[0.0, 5.143, 0.0], [-16.161, 0.0, 0.0], [0.0, 0.0, 31.515]], "elements": ["O", "O", "Al", "Al", "O", "O", "O", "O", "Al", "Al", "Al", "Al", "O", "O", "O", "O", "Al", "Al", "O", "O", "Li", "Li", "O", "O", "Li", "Li", "Li", "Li", "O", "O", "Li", "Li", "O", "O", "Al", "Al", "O", "O", "O", "O", "Al", "Al", "Al", "Al", "O", "O", "O", "O", "Al", "Al", "O", "O", "Li", "Li", "O", "O", "Li", "Li", "Li", "Li", "O", "O", "Li", "Li", "O", "O", "Al", "Al", "O", "O", "O", "O", "Al", "Al", "Al", "Al", "O", "O", "O", "O", "Al", "Al", "O", "O", "Li", "Li", "O", "O", "Li", "Li", "Li", "Li", "O", "O", "Li", "Li", "Ta", "Ta", "Ta", "Ta", "Ta", "Ta", "Ta", "Ta", "Ta", "Ta", "Ta", "Ta", "Ta", "Ta", "Ta", "Ta", "Ta", "Ta", "Ta", "Ta", "Ta", "Ta", "Ta", "Ta", "Ta", "Ta", "Ta", "Ta", "Ta", "Ta", "Ta", "Ta", "Ta", "Ta", "Ta", "Ta", "Ta", "Ta", "Ta", "Ta", "Ta", "Ta", "Ta", "Ta"], "positions_angstrom": [[-4.962, 1.299, 5.5], [-13.043, 1.299, 5.5], [-6.441, 0.74, 6.029], [-14.522, 0.74, 6.029], [-7.016, 4.312, 5.919], [-15.097, 4.312, 5.919], [-2.26, 0.896, 6.5], [-10.341, 0.896, 6.5], [-2.227, 4.379, 6.811], [-10.308, 4.379, 6.811], [-3.824, 1.706, 6.714], [-11.905, 1.706, 6.714], [-3.62, 3.436, 6.876], [-11.701, 3.436, 6.876], [-7.287, 1.692, 7.191], [-15.368, 1.692, 7.191], [-7.358, 3.442, 7.348], [-15.438, 3.442, 7.348], [-0.974, 3.696, 7.739], [-9.054, 3.696, 7.739], [-1.046, 1.598, 7.747], [-9.127, 1.598, 7.747], [-4.386, 1.087, 8.312], [-12.467, 1.087, 8.312], [-4.598, 4.178, 8.351], [-12.678, 4.178, 8.351], [-6.155, 1.641, 8.861], [-14.236, 1.641, 8.861], [-6.369, 3.68, 8.8], [-14.45, 3.68, 8.8], [-1.721, 3.531, 9.482], [-9.802, 3.531, 9.482], [-1.756, 1.491, 9.534], [-9.837, 1.491, 9.534], [-3.392, 0.911, 9.764], [-11.473, 0.911, 9.764], [-3.394, 4.293, 9.971], [-11.474, 4.293, 9.971], [-7.113, 0.866, 10.343], [-15.194, 0.866, 10.343], [-6.919, 4.253, 10.374], [-14.999, 4.253, 10.374], [-0.527, 1.671, 10.778], [-8.608, 1.671, 10.778], [-0.321, 3.424, 10.824], [-8.402, 3.424, 10.824], [-4.084, 1.718, 11.161], [-12.164, 1.718, 11.161], [-4.077, 3.472, 11.372], [-12.158, 3.472, 11.372], [-5.713, 4.058, 11.673], [-13.781, 4.076, 11.661], [-5.725, 0.964, 11.842], [-13.815, 0.982, 11.822], [-1.078, 1.111, 12.364], [-9.114, 1.066, 12.361], [-1.248, 4.167, 12.361], [-9.304, 4.202, 12.317], [-2.915, 1.57, 12.846], [-10.916, 1.676, 12.811], [-3.094, 3.631, 12.83], [-11.1, 3.707, 12.743], [-6.492, 3.449, 13.323], [-14.585, 3.564, 13.305], [-6.467, 1.509, 13.613], [-14.562, 1.541, 13.558], [-0.034, 0.918, 13.768], [-8.102, 0.883, 13.788], [-0.054, 4.302, 13.956], [-8.037, 4.278, 14.08], [-3.829, 0.768, 14.48], [-11.885, 0.978, 14.348], [-3.56, 4.179, 14.412], [-11.682, 4.379, 14.229], [-5.326, 1.535, 14.987], [-13.357, 1.823, 14.827], [-4.921, 3.273, 15.135], [-13.124, 3.574, 14.798], [-0.657, 1.725, 15.218], [-8.879, 1.697, 15.148], [-0.615, 3.492, 15.438], [-8.859, 3.44, 15.418], [-2.287, 4.005, 15.622], [-10.456, 4.124, 15.441], [-2.243, 0.808, 16.003], [-10.542, 0.899, 15.902], [-6.11, 0.808, 16.413], [-13.873, 1.364, 16.438], [-3.609, 3.303, 16.749], [-13.857, 4.514, 16.292], [-6.182, 4.036, 16.365], [-11.436, 3.499, 16.777], [-8.064, 3.909, 16.938], [-15.66, 4.17, 16.637], [-8.001, 0.794, 16.556], [-15.719, 0.972, 16.569], [-9.328, 5.114, 18.972], [-7.878, 2.854, 18.735], [-6.096, 5.895, 18.484], [-12.351, 4.571, 19.106], [-10.791, 2.22, 19.079], [-15.345, 4.075, 18.624], [-13.68, 1.754, 18.451], [-18.186, 3.748, 19.067], [-16.633, 6.553, 19.2], [-21.118, 3.379, 19.178], [-19.521, 6.196, 19.039], [-8.584, 6.575, 21.26], [-7.104, 4.26, 21.179], [-5.681, 1.886, 21.295], [-11.511, 6.029, 21.314], [-10.036, 3.742, 21.279], [-14.447, 5.576, 21.205], [-13.007, 3.186, 21.286], [-17.392, 5.13, 21.338], [-15.892, 2.824, 21.33], [-20.309, 4.733, 21.344], [-18.861, 2.364, 21.349], [-9.311, 5.145, 23.685], [-7.841, 2.807, 23.685], [-6.372, 5.612, 23.685], [-12.249, 4.677, 23.685], [-10.78, 2.34, 23.685], [-15.188, 4.21, 23.685], [-13.718, 1.872, 23.685], [-18.126, 3.742, 23.685], [-16.657, 6.547, 23.685], [-21.064, 3.275, 23.685], [-19.595, 6.08, 23.685], [-8.576, 6.547, 26.015], [-7.107, 4.21, 26.015], [-5.638, 1.872, 26.015], [-11.514, 6.08, 26.015], [-10.045, 3.742, 26.015], [-14.453, 5.612, 26.015], [-12.984, 3.275, 26.015], [-17.391, 5.145, 26.015], [-15.922, 2.807, 26.015], [-20.33, 4.677, 26.015], [-18.86, 2.34, 26.015]]}, "structure_relaxed_by_DFT": {"cell_angstrom": [[0.0, 5.143, 0.0], [-16.161, 0.0, 0.0], [0.0, 0.0, 31.515]], "elements": ["O", "O", "Al", "Al", "O", "O", "O", "O", "Al", "Al", "Al", "Al", "O", "O", "O", "O", "Al", "Al", "O", "O", "Li", "Li", "O", "O", "Li", "Li", "Li", "Li", "O", "O", "Li", "Li", "O", "O", "Al", "Al", "O", "O", "O", "O", "Al", "Al", "Al", "Al", "O", "O", "O", "O", "Al", "Al", "O", "O", "Li", "Li", "O", "O", "Li", "Li", "Li", "Li", "O", "O", "Li", "Li", "O", "O", "Al", "Al", "O", "O", "O", "O", "Al", "Al", "Al", "Al", "O", "O", "O", "O", "Al", "Al", "O", "O", "Li", "Li", "O", "O", "Li", "Li", "Li", "Li", "O", "O", "Li", "Li", "Ta", "Ta", "Ta", "Ta", "Ta", "Ta", "Ta", "Ta", "Ta", "Ta", "Ta", "Ta", "Ta", "Ta", "Ta", "Ta", "Ta", "Ta", "Ta", "Ta", "Ta", "Ta", "Ta", "Ta", "Ta", "Ta", "Ta", "Ta", "Ta", "Ta", "Ta", "Ta", "Ta", "Ta", "Ta", "Ta", "Ta", "Ta", "Ta", "Ta", "Ta", "Ta", "Ta", "Ta"], "positions_angstrom": [[-4.962, 1.299, 5.5], [-13.043, 1.299, 5.5], [-6.441, 0.74, 6.029], [-14.522, 0.74, 6.029], [-7.016, 4.312, 5.919], [-15.097, 4.312, 5.919], [-2.26, 0.896, 6.5], [-10.341, 0.896, 6.5], [-2.227, 4.379, 6.811], [-10.308, 4.379, 6.811], [-3.824, 1.706, 6.714], [-11.905, 1.706, 6.714], [-3.62, 3.436, 6.876], [-11.701, 3.436, 6.876], [-7.287, 1.692, 7.191], [-15.368, 1.692, 7.191], [-7.358, 3.442, 7.348], [-15.438, 3.442, 7.348], [-0.974, 3.696, 7.739], [-9.054, 3.696, 7.739], [-1.046, 1.598, 7.747], [-9.127, 1.598, 7.747], [-4.386, 1.087, 8.312], [-12.467, 1.087, 8.312], [-4.598, 4.178, 8.351], [-12.678, 4.178, 8.351], [-6.155, 1.641, 8.861], [-14.236, 1.641, 8.861], [-6.369, 3.68, 8.8], [-14.45, 3.68, 8.8], [-1.721, 3.531, 9.482], [-9.802, 3.531, 9.482], [-1.756, 1.491, 9.534], [-9.837, 1.491, 9.534], [-3.392, 0.911, 9.764], [-11.473, 0.911, 9.764], [-3.394, 4.293, 9.971], [-11.474, 4.293, 9.971], [-7.113, 0.866, 10.343], [-15.194, 0.866, 10.343], [-6.919, 4.253, 10.374], [-14.999, 4.253, 10.374], [-0.527, 1.671, 10.778], [-8.608, 1.671, 10.778], [-0.321, 3.424, 10.824], [-8.402, 3.424, 10.824], [-4.084, 1.718, 11.161], [-12.164, 1.718, 11.161], [-4.077, 3.472, 11.372], [-12.158, 3.472, 11.372], [-5.71, 4.061, 11.661], [-13.779, 4.078, 11.646], [-5.716, 0.962, 11.858], [-13.804, 0.977, 11.834], [-1.08, 1.101, 12.349], [-9.116, 1.06, 12.35], [-1.244, 4.165, 12.368], [-9.28, 4.189, 12.351], [-2.901, 1.589, 12.867], [-10.903, 1.687, 12.824], [-3.082, 3.642, 12.812], [-11.091, 3.71, 12.733], [-6.451, 3.466, 13.356], [-14.575, 3.558, 13.302], [-6.46, 1.513, 13.59], [-14.558, 1.548, 13.534], [-0.026, 0.91, 13.753], [-8.092, 0.892, 13.777], [-0.042, 4.29, 13.924], [-8.039, 4.283, 14.062], [-3.83, 0.788, 14.453], [-11.885, 0.988, 14.333], [-3.56, 4.198, 14.395], [-11.674, 4.388, 14.222], [-5.324, 1.549, 14.977], [-13.363, 1.821, 14.82], [-4.939, 3.295, 15.086], [-13.114, 3.572, 14.779], [-0.66, 1.713, 15.185], [-8.867, 1.713, 15.125], [-0.614, 3.476, 15.403], [-8.851, 3.45, 15.412], [-2.28, 3.998, 15.58], [-10.445, 4.137, 15.426], [-2.226, 0.79, 15.994], [-10.517, 0.912, 15.878], [-6.118, 0.853, 16.398], [-13.892, 1.358, 16.42], [-3.588, 3.244, 16.692], [-13.87, 4.513, 16.267], [-6.166, 4.061, 16.378], [-11.478, 3.476, 16.721], [-8.07, 3.929, 16.928], [-15.665, 4.122, 16.616], [-7.994, 0.783, 16.514], [-15.744, 0.97, 16.558], [-9.378, 5.097, 18.898], [-7.921, 2.825, 18.73], [-6.089, 5.967, 18.482], [-12.378, 4.546, 19.074], [-10.795, 2.208, 19.07], [-15.349, 4.023, 18.599], [-13.714, 1.757, 18.443], [-18.191, 3.75, 19.024], [-16.639, 6.542, 19.182], [-21.08, 3.407, 19.149], [-19.537, 6.172, 19.002], [-8.611, 6.565, 21.239], [-7.13, 4.227, 21.15], [-5.694, 1.893, 21.275], [-11.542, 6.016, 21.301], [-10.049, 3.742, 21.255], [-14.449, 5.558, 21.163], [-13.011, 3.182, 21.286], [-17.393, 5.113, 21.31], [-15.908, 2.796, 21.325], [-20.334, 4.731, 21.323], [-18.871, 2.353, 21.315], [-9.325, 5.132, 23.626], [-7.856, 2.794, 23.626], [-6.387, 5.6, 23.626], [-12.264, 4.665, 23.626], [-10.794, 2.327, 23.626], [-15.202, 4.197, 23.626], [-13.733, 1.86, 23.626], [-18.141, 3.73, 23.626], [-16.671, 6.535, 23.626], [-21.079, 3.262, 23.626], [-19.61, 6.067, 23.626], [-8.591, 6.535, 25.956], [-7.122, 4.197, 25.956], [-5.652, 1.86, 25.956], [-11.529, 6.067, 25.956], [-10.06, 3.73, 25.956], [-14.468, 5.6, 25.956], [-12.998, 3.262, 25.956], [-17.406, 5.132, 25.956], [-15.937, 2.794, 25.956], [-20.344, 4.665, 25.956], [-18.875, 2.327, 25.956]]}, "notes_on_the_results": {"warnings": ["Relaxed from where they part, the two sides would give 1.80 J/m². The work to part is less, since a side lies lower when it's relaxed as it was first made."]}, "run_times": ["search of a film's placings with PET-MAD (140 atoms): 331 s on 16 vCPUs (AMD EPYC).", "r²SCAN+rVV10 relaxation of a slab, 5 runs (44 to 140 atoms): 34 to 400 s each on 16 vCPUs (AMD EPYC).", "r²SCAN+rVV10 levels of a slab (140 atoms): 102 s on 16 vCPUs (Intel Xeon)."]}